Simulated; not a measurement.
{"formula": "Ca3Pt2Ge4", "space_group": "C2/m", "property": "electric field gradients and quadrupole couplings", "method": {"name": "r²SCAN", "program": "dft", "known_error": "These runs use's own PAW data, which differ from the ground state's."}, "notes": ["The gradients are for atoms at rest. Vzz is the tensor's principal value of largest size. A coupling is the size of eQVzz/h, for the isotope's tabulated quadrupole moment Q (Stone, IAEA, INDC(NDS)-0833, 2021). A site's number counts its element's sites in the structure's order.", "Spin–orbit coupling is left out, which can move the gradients at and beside Pt. In our tests it moved some heavy elements' by next to nothing, and Bi's in Bi₂Se₃ by over half.", "We haven't compared a gradient at Pt with measurement, so the known error doesn't cover it."], "caution": "Some of these results are doubtful; see the notes after them.", "values": {"sites": {"Ca1": {"Vzz_1e21_V_per_m2": 1.32, "asymmetry": 0.03, "isotope": "43Ca", "quadrupole_coupling_size_MHz": 1.3, "highest_NQR_line_MHz": 0.279}, "Ca2": {"Vzz_1e21_V_per_m2": -1.3, "asymmetry": 0.02, "isotope": "43Ca", "quadrupole_coupling_size_MHz": 1.28, "highest_NQR_line_MHz": 0.275}, "Pt": {"Vzz_1e21_V_per_m2": 18.0, "asymmetry": 0.17, "Vzz_axis": "towards a neighbouring Ge"}, "Ge1": {"Vzz_1e21_V_per_m2": -12.5, "asymmetry": 0.55, "isotope": "73Ge", "quadrupole_coupling_size_MHz": 59.1, "highest_NQR_line_MHz": 9.61}, "Ge2": {"Vzz_1e21_V_per_m2": 10.3, "asymmetry": 0.63, "isotope": "73Ge", "quadrupole_coupling_size_MHz": 48.7, "highest_NQR_line_MHz": 7.86}}}, "structure": {"cell": {"a": 10.674, "b": 4.368, "c": 8.526, "beta": 107.03}, "sites": [["Ca", "2a", 0, 0, 0], ["Ca", "4i", 0.3752, 0, 0.3096], ["Pt", "4i", 0.3363, 0, 0.6778], ["Ge", "4i", 0.1136, 0, 0.4251], ["Ge", "4i", 0.2833, 0, 0.9366]], "relaxed_in": "r²SCAN", "starting_structure": "a calculated one from the Alexandria database"}, "ground_state": {"method": "r²SCAN", "program": "dft", "energy_above_hull_meV_per_atom": 34, "magnetic_order": "none"}, "notes_on_the_results": {"notes": ["By Löwdin's projections in the DFT code, Pt's d orbitals hold 9.00 electrons, and dxy + dx²−y² − (dxz + dyz)/2 − dz² is −0.06, with z along the axis of Vzz. These counts move charge from anions to cations, so they compare only between sites with like neighbours, and to about 0.03 electron. A positive imbalance makes Vzz more positive, but uneven p orbitals, which aren't counted, often outweigh it.", "The gradient at Pt is what is left of large parts that cancel.", "At Ca1, Ca2, Ge1 and Ge2, a coarser mesh of k-points may change the gradient by up to a quarter, or by 0.04 × 10²¹ V/m² where it is small."]}, "run_times": {"this_property": ["r²SCAN single point with electric field gradients (9 atoms, 2,304 k-points): 35 s on 16 vCPUs (Intel Xeon).", "r²SCAN single point with electric field gradients on a coarser k-mesh as a check (9 atoms, 960 k-points): 1.8 min on 4 vCPUs (Intel Xeon).", "r²SCAN single point (9 atoms, 480 k-points): 15 s on 16 vCPUs (AMD EPYC).", "Together these used 20 vCPU-minutes."]}}